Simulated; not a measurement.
{"material": "amorphous Ti₀.₆Nb₀.₄O₂.₂ on InGaAs₂", "family": "amorphous insulators on silicon, germanium and other cubic channels", "design": {"channel": "InGaAs2", "host": "Ti", "guest": "Nb", "share": 0.4, "nitrogen": 0}, "what": "one periodic stack of amorphous Ti₀.₆Nb₀.₄O₂.₂ and InGaAs₂(001), with two interfaces", "formula": "Ga24In24Nb18Ti27As40O111", "method": "A stack is periodic, with two abrupt interfaces on InGaAs₂(001), and has no native oxide, interlayer, hydrogen or fixed charge. Both of the channel's faces end in Ga and In. The insulator has just enough extra anions to take the electrons of the faces' cut bonds. The channel is an unstrained, ordered cell of eight atoms, and not a random alloy. The insulator was melted and quenched between the faces by the learned potential PET-MAD, with every mass set to 25 u, under restraints that keep the channel whole, its back bonds free of anions, the anions apart and the film unpolarised. Then r²SCAN relaxed it for up to about eight steps at one k-point, with the channel's inner planes held, and lined up the two sides by the potentials at their atoms. The insulator's edges are medians over 6 cells of the glass alone, which PET-MAD quenched and r²SCAN relaxed. They are from PBE0 with 1/ε∞ of exact exchange, in one snapshot of PET-MAD's zero-point and 300 K vibrations. The channel's edges are HSE06's at r²SCAN's lattice, with the valence edge raised as spin–orbit coupling raises r²SCAN's. The code is our DFT code, but for the channel's lattice and spin–orbit shift and the glass's ε∞, which are VASP's.", "check_against_measurements": {"summary": "This method failed its check, against internal photoemission from one group on 12 channels and photoemission from seven groups on silicon. Between channels, a change in the insulator's conduction edge over the channel's valence edge was 0.68 eV off (root mean square), where 0.5 was allowed and predicting no change gives 0.70. A change of insulator was 0.69 eV off for electrons, against 0.64, and 0.87 for holes, against 0.92. Without silica, both were about twice as far off as predicting no change. Against internal photoemission, the conduction edges of insulators other than silica lay 0.5 eV too low on silicon, on average, and 0.5 eV too high on germanium. Barriers for holes were 0.7 eV too high on average, and Al₂O₃'s and HfO₂'s on silicon 0.9 to 2.3 eV too high. Nine of the alloy channels weren't compared, SiGe among them. The channel's gap, which the barrier for electrons subtracts, is unchecked, as are the density, the permittivity and the bonds.", "properties": {}}, "caveats": ["The potential feels no long-range field, and it sets where the ions near the interface end up, and so the interface's dipole. Melting eight pairs again in r²SCAN moved their mean barriers by up to 0.7 eV, and the standard errors leave that out.", "A stack has a gap if r²SCAN gives it over 0.3 eV at its one k-point. The others are averaged in, and the mean is unsound if they are the majority.", "By our own rule, a cell is partly crystallised if its cations' strongest Bragg peak is over half a perfect crystal's. Glassy ones have 0.15 to 0.4 of it, and some lie between.", "The hybrid's gaps of these glasses can miss those of real films by about 2 eV either way. Silica's is 9.9 eV against a measured 8.9 (Afanas'ev and Stesmans, 2000)."], "this_stack": {"electron_barrier_ev": 1.222, "hole_barrier_ev": 3.261, "r2scan_gap_at_one_k_point_ev": 1.256}, "mean_of_all_stacks": {"electron_barrier_ev": 1.382, "hole_barrier_ev": 3.1, "percent_with_a_gap": 100.0}, "partly_crystallised": false, "strongest_bragg_peak_of_the_cations": 0.189, "mean_atom_of_the_channel_faces": {"bonds_to_insulator_anions": 2.438, "bonds_to_insulator_cations": 0.312, "bonds_along_the_face": 0.0, "share_with_under_four_bonds": 0.0}, "largest_force_left_ev_angstrom": 0.475, "quench_ps": 13.8, "structure_from_learned_potential": {"lattice_angstrom": [[11.782, 0.0, 0.0], [0.0, 11.782, 0.0], [0.0, 0.0, 36.424]], "sites_fractional": [["Ga", 0.0115, 0.0232, 0.4015], ["In", 0.2237, 0.244, 0.411], ["Ga", 0.9841, 0.4902, 0.3933], ["In", 0.267, 0.7851, 0.4065], ["Ga", 0.4941, 0.0045, 0.3986], ["In", 0.751, 0.2487, 0.4005], ["Ga", 0.5272, 0.5189, 0.4048], ["In", 0.7219, 0.7455, 0.4032], ["As", 0.118, 0.3708, 0.3621], ["As", 0.3663, 0.1313, 0.3638], ["As", 0.1116, 0.8764, 0.3647], ["As", 0.3852, 0.6318, 0.3684], ["As", 0.6113, 0.3752, 0.3635], ["As", 0.8864, 0.1278, 0.3609], ["As", 0.6043, 0.873, 0.3606], ["As", 0.8778, 0.6391, 0.3627], ["Ga", 0.0021, 0.2512, 0.3215], ["In", 0.2486, 0.9999, 0.3233], ["Ga", 0.9998, 0.7521, 0.3229], ["In", 0.2548, 0.5036, 0.3248], ["Ga", 0.4915, 0.2468, 0.325], ["In", 0.7476, 0.9974, 0.3233], ["Ga", 0.4948, 0.7459, 0.3224], ["In", 0.7489, 0.5001, 0.324], ["As", 0.1151, 0.125, 0.283], ["As", 0.385, 0.375, 0.283], ["As", 0.1151, 0.625, 0.283], ["As", 0.385, 0.875, 0.283], ["As", 0.6151, 0.125, 0.283], ["As", 0.885, 0.375, 0.283], ["As", 0.6151, 0.625, 0.283], ["As", 0.885, 0.875, 0.283], ["Ga", 0.0, 0.0, 0.2426], ["In", 0.25, 0.25, 0.2426], ["Ga", 0.0, 0.5, 0.2426], ["In", 0.25, 0.75, 0.2426], ["Ga", 0.5, 0.0, 0.2426], ["In", 0.75, 0.25, 0.2426], ["Ga", 0.5, 0.5, 0.2426], ["In", 0.75, 0.75, 0.2426], ["As", 0.1151, 0.375, 0.2022], ["As", 0.385, 0.125, 0.2022], ["As", 0.1151, 0.875, 0.2022], ["As", 0.385, 0.625, 0.2022], ["As", 0.6151, 0.375, 0.2022], ["As", 0.885, 0.125, 0.2022], ["As", 0.6151, 0.875, 0.2022], ["As", 0.885, 0.625, 0.2022], ["Ga", 0.0, 0.25, 0.1617], ["In", 0.25, 0.0, 0.1617], ["Ga", 0.0, 0.75, 0.1617], ["In", 0.25, 0.5, 0.1617], ["Ga", 0.5, 0.25, 0.1617], ["In", 0.75, 0.0, 0.1617], ["Ga", 0.5, 0.75, 0.1617], ["In", 0.75, 0.5, 0.1617], ["As", 0.1151, 0.125, 0.1213], ["As", 0.385, 0.375, 0.1213], ["As", 0.1151, 0.625, 0.1213], ["As", 0.385, 0.875, 0.1213], ["As", 0.6151, 0.125, 0.1213], ["As", 0.885, 0.375, 0.1213], ["As", 0.6151, 0.625, 0.1213], ["As", 0.885, 0.875, 0.1213], ["Ga", 0.0074, 0.9991, 0.0819], ["In", 0.248, 0.2487, 0.0794], ["Ga", 0.0006, 0.5003, 0.0805], ["In", 0.2493, 0.7492, 0.0801], ["Ga", 0.4987, 0.0027, 0.083], ["In", 0.7517, 0.2517, 0.0785], ["Ga", 0.5003, 0.5018, 0.0819], ["In", 0.7617, 0.7388, 0.0807], ["As", 0.1263, 0.3923, 0.0413], ["As", 0.386, 0.1176, 0.0403], ["As", 0.1185, 0.8796, 0.0388], ["As", 0.3935, 0.6292, 0.04], ["As", 0.6216, 0.394, 0.0398], ["As", 0.9051, 0.1306, 0.0415], ["As", 0.6244, 0.8797, 0.0485], ["As", 0.895, 0.6235, 0.0351], ["Ga", 0.0047, 0.2749, 0.0029], ["In", 0.2883, 0.9618, 0.9989], ["Ga", 0.9895, 0.7778, 0.9963], ["In", 0.2815, 0.4947, 0.9963], ["Ga", 0.4914, 0.2683, 0.0075], ["In", 0.7725, 0.9901, 0.0103], ["Ga", 0.5236, 0.7573, 0.0063], ["In", 0.73, 0.5392, 0.9933], ["O", 0.3318, 0.4643, 0.571], ["O", 0.9203, 0.5783, 0.8803], ["O", 0.9066, 0.6617, 0.6622], ["O", 0.0973, 0.2398, 0.9633], ["O", 0.0471, 0.0318, 0.6719], ["Nb", 0.8837, 0.4427, 0.4658], ["O", 0.895, 0.88, 0.6539], ["O", 0.3746, 0.9667, 0.5863], ["O", 0.3523, 0.9337, 0.4237], ["O", 0.83, 0.3985, 0.5478], ["O", 0.5113, 0.5268, 0.519], ["O", 0.768, 0.8411, 0.5141], ["O", 0.881, 0.9375, 0.7224], ["O", 0.3778, 0.3206, 0.4242], ["O", 0.6513, 0.7037, 0.9789], ["O", 0.8712, 0.3944, 0.4145], ["Ti", 0.3629, 0.5339, 0.5279], ["O", 0.502, 0.6893, 0.6842], ["O", 0.7213, 0.6189, 0.5266], ["O", 0.8611, 0.196, 0.7056], ["O", 0.6401, 0.6089, 0.4245], ["O", 0.3571, 0.6858, 0.5346], ["Ti", 0.871, 0.7777, 0.6973], ["O", 0.521, 0.4198, 0.895], ["Ti", 0.7214, 0.2301, 0.7256], ["O", 0.6208, 0.457, 0.8196], ["O", 0.8695, 0.0812, 0.6294], ["O", 0.8745, 0.3349, 0.9805], ["O", 0.3412, 0.3631, 0.5052], ["Ti", 0.8268, 0.6959, 0.8697], ["O", 0.3308, 0.7795, 0.9033], ["O", 0.4931, 0.045, 0.9344], ["O", 0.1136, 0.1098, 0.43], ["O", 0.7629, 0.8624, 0.4429], ["O", 0.6183, 0.2634, 0.6908], ["Ti", 0.5969, 0.8828, 0.4955], ["Nb", 0.0814, 0.6479, 0.481], ["O", 0.1726, 0.3798, 0.6215], ["O", 0.5827, 0.7317, 0.4804], ["O", 0.7816, 0.877, 0.5876], ["O", 0.6088, 0.8615, 0.6362], ["O", 0.0736, 0.7157, 0.5273], ["Ti", 0.7266, 0.9593, 0.6277], ["Nb", 0.2983, 0.875, 0.8512], ["Ti", 0.5198, 0.7273, 0.7311], ["O", 0.1473, 0.4745, 0.9561], ["O", 0.5511, 0.8765, 0.7364], ["Nb", 0.6475, 0.4688, 0.8713], ["O", 0.7401, 0.4773, 0.9395], ["O", 0.1409, 0.6754, 0.8885], ["O", 0.3066, 0.7483, 0.8217], ["O", 0.6546, 0.0304, 0.5048], ["O", 0.3659, 0.3392, 0.9875], ["O", 0.7289, 0.7812, 0.7092], ["O", 0.6047, 0.6081, 0.7541], ["O", 0.9149, 0.3092, 0.4877], ["O", 0.0127, 0.9312, 0.5136], ["O", 0.7432, 0.8873, 0.7821], ["O", 0.2889, 0.3136, 0.9162], ["Nb", 0.2608, 0.826, 0.7721], ["Ti", 0.7903, 0.1786, 0.5984], ["O", 0.7505, 0.197, 0.9277], ["O", 0.2351, 0.8572, 0.5479], ["Ti", 0.8451, 0.5448, 0.5467], ["O", 0.9445, 0.5452, 0.506], ["O", 0.3895, 0.5186, 0.9487], ["O", 0.2889, 0.2051, 0.5837], ["O", 0.1867, 0.7235, 0.4534], ["O", 0.2335, 0.9198, 0.7304], ["Ti", 0.4175, 0.38, 0.9359], ["Nb", 0.3985, 0.8244, 0.5582], ["O", 0.0485, 0.1642, 0.5155], ["Ti", 0.9321, 0.6702, 0.6145], ["O", 0.7729, 0.1649, 0.4506], ["O", 0.1599, 0.8972, 0.8765], ["O", 0.3811, 0.8829, 0.6707], ["O", 0.3745, 0.7333, 0.7503], ["O", 0.5389, 0.2716, 0.9544], ["O", 0.0184, 0.7924, 0.5967], ["O", 0.4209, 0.7453, 0.6029], ["O", 0.9699, 0.3429, 0.9119], ["O", 0.7369, 0.4791, 0.4735], ["O", 0.113, 0.991, 0.5917], ["Ti", 0.1852, 0.3751, 0.5021], ["Nb", 0.8893, 0.0514, 0.6843], ["Nb", 0.8264, 0.341, 0.9311], ["O", 0.1542, 0.3186, 0.4603], ["O", 0.6717, 0.0798, 0.6028], ["Nb", 0.6204, 0.1292, 0.9509], ["O", 0.9798, 0.5358, 0.5917], ["O", 0.9593, 0.9824, 0.4489], ["O", 0.4239, 0.9463, 0.8725], ["Nb", 0.6276, 0.1252, 0.4639], ["Ti", 0.2609, 0.0597, 0.6], ["O", 0.85, 0.8403, 0.9834], ["O", 0.0849, 0.3649, 0.5444], ["O", 0.4286, 0.8495, 0.9787], ["O", 0.5976, 0.1215, 0.4102], ["Ti", 0.7249, 0.8201, 0.9482], ["O", 0.7606, 0.3687, 0.8776], ["Ti", 0.4802, 0.7918, 0.6471], ["O", 0.2823, 0.9518, 0.8042], ["O", 0.6855, 0.1013, 0.7482], ["O", 0.4229, 0.1396, 0.4697], ["O", 0.0595, 0.5757, 0.8115], ["O", 0.4373, 0.9109, 0.5101], ["O", 0.9377, 0.7067, 0.7381], ["O", 0.7283, 0.0129, 0.6785], ["Ti", 0.0401, 0.9232, 0.6335], ["O", 0.0195, 0.5318, 0.4424], ["O", 0.8049, 0.6588, 0.5863], ["O", 0.834, 0.572, 0.7882], ["Ti", 0.0893, 0.8535, 0.5522], ["Nb", 0.0787, 0.053, 0.4825], ["O", 0.6353, 0.1333, 0.0007], ["O", 0.1101, 0.7746, 0.7798], ["Ti", 0.3136, 0.3463, 0.6026], ["Nb", 0.9718, 0.6904, 0.7876], ["Ti", 0.4451, 0.3318, 0.4665], ["O", 0.7253, 0.3696, 0.7516], ["O", 0.8256, 0.1625, 0.5488], ["Nb", 0.699, 0.5048, 0.7768], ["O", 0.588, 0.2758, 0.4769], ["O", 0.7121, 0.3044, 0.6145], ["Nb", 0.4405, 0.8903, 0.924], ["Nb", 0.5962, 0.3509, 0.6472], ["O", 0.706, 0.9755, 0.9546], ["O", 0.9522, 0.7413, 0.4645], ["O", 0.5793, 0.8231, 0.9217], ["O", 0.4958, 0.4824, 0.4535], ["Ti", 0.7218, 0.7753, 0.5567], ["O", 0.5428, 0.9604, 0.4521], ["O", 0.2272, 0.0112, 0.4881], ["Ti", 0.6109, 0.5818, 0.4831], ["O", 0.9502, 0.2761, 0.593], ["O", 0.2638, 0.0662, 0.6489], ["O", 0.1512, 0.845, 0.6558], ["Ti", 0.0489, 0.3924, 0.5923], ["O", 0.5732, 0.8186, 0.5499], ["Nb", 0.0729, 0.5633, 0.8643], ["Ti", 0.2463, 0.942, 0.6804], ["Ti", 0.9288, 0.2647, 0.5377], ["O", 0.899, 0.7576, 0.8282], ["O", 0.8139, 0.785, 0.9093], ["Ti", 0.3796, 0.9973, 0.4708], ["Ti", 0.875, 0.8652, 0.4749], ["Nb", 0.1366, 0.3502, 0.928], ["O", 0.202, 0.5313, 0.4996], ["O", 0.2609, 0.9356, 0.9438], ["O", 0.6266, 0.4892, 0.6577], ["O", 0.137, 0.4296, 0.8765], ["O", 0.4412, 0.3427, 0.6305], ["O", 0.6906, 0.6259, 0.8679], ["Nb", 0.7042, 0.9345, 0.7395], ["O", 0.0812, 0.7748, 0.9557], ["Ti", 0.18, 0.8172, 0.9202]]}, "structure_after_r2scan": {"lattice_angstrom": [[11.782, 0.0, 0.0], [0.0, 11.782, 0.0], [0.0, 0.0, 36.424]], "sites_fractional": [["Ga", 0.0121, 0.0173, 0.4025], ["In", 0.2293, 0.2439, 0.4118], ["Ga", 0.9804, 0.4844, 0.3937], ["In", 0.2646, 0.768, 0.4061], ["Ga", 0.4952, 0.9947, 0.4003], ["In", 0.7407, 0.236, 0.4019], ["Ga", 0.5415, 0.5196, 0.4004], ["In", 0.7295, 0.7466, 0.4073], ["As", 0.1181, 0.368, 0.3627], ["As", 0.3708, 0.1289, 0.3653], ["As", 0.1116, 0.8709, 0.3657], ["As", 0.3916, 0.629, 0.3668], ["As", 0.6154, 0.3689, 0.362], ["As", 0.8867, 0.1256, 0.3627], ["As", 0.6107, 0.8686, 0.3624], ["As", 0.8792, 0.6384, 0.3641], ["Ga", 0.0009, 0.2502, 0.322], ["In", 0.248, 0.9991, 0.3244], ["Ga", 0.9994, 0.7507, 0.3229], ["In", 0.2539, 0.5021, 0.3248], ["Ga", 0.4904, 0.2448, 0.3242], ["In", 0.7484, 0.9969, 0.3238], ["Ga", 0.4976, 0.7482, 0.3223], ["In", 0.7508, 0.5008, 0.3239], ["As", 0.1151, 0.125, 0.283], ["As", 0.385, 0.375, 0.283], ["As", 0.1151, 0.625, 0.283], ["As", 0.385, 0.875, 0.283], ["As", 0.6151, 0.125, 0.283], ["As", 0.885, 0.375, 0.283], ["As", 0.6151, 0.625, 0.283], ["As", 0.885, 0.875, 0.283], ["Ga", 0.0, 0.0, 0.2426], ["In", 0.25, 0.25, 0.2426], ["Ga", 0.0, 0.5, 0.2426], ["In", 0.25, 0.75, 0.2426], ["Ga", 0.5, 0.0, 0.2426], ["In", 0.75, 0.25, 0.2426], ["Ga", 0.5, 0.5, 0.2426], ["In", 0.75, 0.75, 0.2426], ["As", 0.1151, 0.375, 0.2022], ["As", 0.385, 0.125, 0.2022], ["As", 0.1151, 0.875, 0.2022], ["As", 0.385, 0.625, 0.2022], ["As", 0.6151, 0.375, 0.2022], ["As", 0.885, 0.125, 0.2022], ["As", 0.6151, 0.875, 0.2022], ["As", 0.885, 0.625, 0.2022], ["Ga", 0.0, 0.25, 0.1617], ["In", 0.25, 0.0, 0.1617], ["Ga", 0.0, 0.75, 0.1617], ["In", 0.25, 0.5, 0.1617], ["Ga", 0.5, 0.25, 0.1617], ["In", 0.75, 0.0, 0.1617], ["Ga", 0.5, 0.75, 0.1617], ["In", 0.75, 0.5, 0.1617], ["As", 0.1151, 0.125, 0.1213], ["As", 0.385, 0.375, 0.1213], ["As", 0.1151, 0.625, 0.1213], ["As", 0.385, 0.875, 0.1213], ["As", 0.6151, 0.125, 0.1213], ["As", 0.885, 0.375, 0.1213], ["As", 0.6151, 0.625, 0.1213], ["As", 0.885, 0.875, 0.1213], ["Ga", 0.0048, 0.0025, 0.0814], ["In", 0.2454, 0.2498, 0.0791], ["Ga", 0.9986, 0.5019, 0.0806], ["In", 0.249, 0.749, 0.0804], ["Ga", 0.4974, 0.0024, 0.0827], ["In", 0.7498, 0.2516, 0.0788], ["Ga", 0.5, 0.5008, 0.0813], ["In", 0.7596, 0.739, 0.0805], ["As", 0.1185, 0.3903, 0.0409], ["As", 0.3795, 0.1137, 0.0404], ["As", 0.113, 0.8768, 0.0399], ["As", 0.3867, 0.6222, 0.04], ["As", 0.6175, 0.3876, 0.0389], ["As", 0.9003, 0.1339, 0.0399], ["As", 0.6181, 0.875, 0.0482], ["As", 0.8879, 0.6172, 0.0352], ["Ga", 0.9895, 0.2855, 0.0007], ["In", 0.283, 0.9546, 0.9999], ["Ga", 0.9809, 0.7724, 0.9986], ["In", 0.2677, 0.4915, 0.9953], ["Ga", 0.4846, 0.2623, 0.0073], ["In", 0.7659, 0.989, 0.0115], ["Ga", 0.5187, 0.7462, 0.0068], ["In", 0.7371, 0.5131, 0.9907], ["O", 0.3327, 0.448, 0.5761], ["O", 0.8992, 0.559, 0.8834], ["O", 0.923, 0.6691, 0.6538], ["O", 0.0867, 0.2451, 0.9634], ["O", 0.0735, 0.0227, 0.676], ["Nb", 0.8856, 0.4262, 0.4658], ["O", 0.9074, 0.8976, 0.6517], ["O", 0.3921, 0.9557, 0.5885], ["O", 0.3613, 0.9103, 0.4217], ["O", 0.8047, 0.3839, 0.551], ["O", 0.4699, 0.4977, 0.5094], ["O", 0.7778, 0.8282, 0.5206], ["O", 0.9161, 0.9153, 0.7212], ["O", 0.3731, 0.3165, 0.4334], ["O", 0.6475, 0.6887, 0.9806], ["O", 0.8671, 0.3851, 0.4155], ["Ti", 0.334, 0.5206, 0.5322], ["O", 0.4934, 0.6756, 0.6903], ["O", 0.6695, 0.6078, 0.5313], ["O", 0.8747, 0.1771, 0.7193], ["O", 0.656, 0.5996, 0.4255], ["O", 0.3562, 0.6685, 0.5415], ["Ti", 0.9019, 0.7672, 0.6933], ["O", 0.5074, 0.4102, 0.8956], ["Ti", 0.7287, 0.1948, 0.7358], ["O", 0.6293, 0.4544, 0.8263], ["O", 0.9046, 0.1187, 0.642], ["O", 0.8632, 0.3562, 0.9772], ["O", 0.3148, 0.3382, 0.5084], ["Ti", 0.8099, 0.6844, 0.8752], ["O", 0.3124, 0.7715, 0.9038], ["O", 0.4804, 0.0328, 0.9372], ["O", 0.1189, 0.1034, 0.4298], ["O", 0.7575, 0.8544, 0.4512], ["O", 0.63, 0.2179, 0.6988], ["Ti", 0.6033, 0.8741, 0.4964], ["Nb", 0.0818, 0.632, 0.4833], ["O", 0.1875, 0.3458, 0.6275], ["O", 0.5725, 0.7217, 0.479], ["O", 0.7652, 0.8119, 0.6022], ["O", 0.5877, 0.8726, 0.6487], ["O", 0.0809, 0.7171, 0.527], ["Ti", 0.7313, 0.9175, 0.6396], ["Nb", 0.2806, 0.8764, 0.8533], ["Ti", 0.4984, 0.7046, 0.7382], ["O", 0.1325, 0.4736, 0.9545], ["O", 0.5865, 0.8326, 0.7434], ["Nb", 0.6435, 0.4618, 0.8808], ["O", 0.7208, 0.4633, 0.9337], ["O", 0.1082, 0.686, 0.8878], ["O", 0.273, 0.7479, 0.824], ["O", 0.6541, 0.0224, 0.5066], ["O", 0.3594, 0.3374, 0.9883], ["O", 0.7549, 0.7833, 0.6961], ["O", 0.5713, 0.5768, 0.7586], ["O", 0.9313, 0.3066, 0.4935], ["O", 0.0128, 0.9387, 0.5153], ["O", 0.808, 0.8191, 0.773], ["O", 0.276, 0.3105, 0.9157], ["Nb", 0.2311, 0.8278, 0.7751], ["Ti", 0.8071, 0.1642, 0.6067], ["O", 0.7493, 0.1796, 0.9319], ["O", 0.2461, 0.8535, 0.5506], ["Ti", 0.8022, 0.5255, 0.5343], ["O", 0.936, 0.537, 0.5066], ["O", 0.3748, 0.5128, 0.9477], ["O", 0.3126, 0.1924, 0.5846], ["O", 0.1866, 0.6965, 0.4528], ["O", 0.2147, 0.9211, 0.7329], ["Ti", 0.4049, 0.3732, 0.9368], ["Nb", 0.4073, 0.8124, 0.5622], ["O", 0.0995, 0.1743, 0.5107], ["Ti", 0.9519, 0.6648, 0.6064], ["O", 0.7464, 0.1911, 0.4569], ["O", 0.1481, 0.9062, 0.8796], ["O", 0.3673, 0.8684, 0.679], ["O", 0.3552, 0.7406, 0.7549], ["O", 0.5296, 0.2623, 0.9545], ["O", 0.023, 0.8022, 0.5938], ["O", 0.4247, 0.7381, 0.6083], ["O", 0.9627, 0.3118, 0.9084], ["O", 0.7419, 0.4759, 0.4822], ["O", 0.1255, 0.997, 0.5924], ["Ti", 0.1637, 0.3354, 0.5024], ["Nb", 0.9155, 0.0489, 0.6898], ["Nb", 0.8192, 0.3214, 0.9256], ["O", 0.1418, 0.3262, 0.4561], ["O", 0.717, 0.039, 0.6106], ["Nb", 0.6092, 0.1168, 0.9525], ["O", 0.0431, 0.5442, 0.6021], ["O", 0.9579, 0.9806, 0.4502], ["O", 0.4132, 0.9358, 0.8738], ["Nb", 0.6079, 0.1222, 0.4684], ["Ti", 0.2783, 0.051, 0.6014], ["O", 0.8418, 0.8375, 0.9867], ["O", 0.078, 0.3567, 0.5507], ["O", 0.4171, 0.8366, 0.9805], ["O", 0.5967, 0.1125, 0.4139], ["Ti", 0.7158, 0.8094, 0.9524], ["O", 0.7471, 0.3424, 0.8776], ["Ti", 0.4675, 0.7835, 0.6547], ["O", 0.2596, 0.9531, 0.8065], ["O", 0.7081, 0.054, 0.757], ["O", 0.4208, 0.1061, 0.469], ["O", 0.0278, 0.5873, 0.8107], ["O", 0.4429, 0.8914, 0.5112], ["O", 0.9417, 0.6796, 0.7336], ["O", 0.7511, 0.0026, 0.6874], ["Ti", 0.0527, 0.9249, 0.6319], ["O", 0.0102, 0.5233, 0.4436], ["O", 0.8396, 0.6296, 0.5718], ["O", 0.8092, 0.569, 0.7842], ["Ti", 0.0987, 0.8542, 0.5505], ["Nb", 0.0895, 0.0484, 0.4813], ["O", 0.6229, 0.1254, 0.002], ["O", 0.0761, 0.787, 0.7811], ["Ti", 0.3277, 0.3279, 0.6076], ["Nb", 0.9357, 0.6996, 0.7852], ["Ti", 0.4389, 0.3569, 0.4742], ["O", 0.7129, 0.3346, 0.7606], ["O", 0.8621, 0.151, 0.5585], ["Nb", 0.6826, 0.4826, 0.7796], ["O", 0.5562, 0.2655, 0.4868], ["O", 0.7041, 0.2731, 0.6205], ["Nb", 0.4279, 0.8789, 0.9256], ["Nb", 0.6004, 0.3158, 0.6575], ["O", 0.6941, 0.967, 0.9566], ["O", 0.9556, 0.7399, 0.4671], ["O", 0.5675, 0.8139, 0.9249], ["O", 0.5019, 0.484, 0.4475], ["Ti", 0.7204, 0.7515, 0.5592], ["O", 0.5481, 0.9442, 0.4535], ["O", 0.2237, 0.9738, 0.4839], ["Ti", 0.5969, 0.5753, 0.4805], ["O", 0.9428, 0.305, 0.6009], ["O", 0.2795, 0.0578, 0.6501], ["O", 0.1541, 0.8374, 0.6548], ["Ti", 0.0682, 0.3913, 0.5996], ["O", 0.5759, 0.8081, 0.5522], ["Nb", 0.0471, 0.57, 0.8627], ["Ti", 0.2337, 0.9423, 0.6831], ["Ti", 0.924, 0.2836, 0.5471], ["O", 0.8763, 0.7419, 0.8351], ["O", 0.8088, 0.7732, 0.9155], ["Ti", 0.381, 0.9658, 0.4703], ["Ti", 0.8819, 0.8624, 0.4794], ["Nb", 0.1247, 0.3499, 0.9259], ["O", 0.1847, 0.5141, 0.5054], ["O", 0.254, 0.93, 0.9449], ["O", 0.6385, 0.4486, 0.6719], ["O", 0.1163, 0.4391, 0.8764], ["O", 0.4475, 0.3221, 0.6392], ["O", 0.6699, 0.6212, 0.8739], ["Nb", 0.7321, 0.901, 0.7381], ["O", 0.0745, 0.7695, 0.9586], ["Ti", 0.1658, 0.814, 0.9214]]}, "definitions": "The barrier for holes is the channel's valence edge less the insulator's, and that for electrons is the insulator's conduction edge less the channel's. By our own rule, the glass's valence edge passes over one filled level for every 20 anions, which in oxides usually puts it 0.2 to 0.7 eV under the highest, and with nitrogen can put it further. Its conduction edge passes over up to as many empty levels that are spread over fewer than ten atoms.", "run_times": ["r²SCAN and HSE06 on the channel's crystal in our DFT code (8 atoms): 279 s on 16 vCPUs (AMD EPYC).", "melt, quench and vibrations of the glass with PET-MAD, 6 runs (96 atoms): 1,550 to 1,651 s each on 4 vCPUs (AMD EPYC).", "r²SCAN relaxation of the glass in our DFT code, 6 runs (96 atoms): 234 to 542 s each on 16 vCPUs (AMD EPYC).", "levels of the glass in our DFT code, once with HSE06 and twice with dielectric-dependent PBE0, 6 runs (96 atoms): 279 to 1,022 s each on 16 vCPUs (AMD EPYC, Intel Xeon).", "melt and quench of the insulator on the channel with PET-MAD, 10 runs (244 atoms): 596 to 1,836 s each on 16 vCPUs (AMD EPYC, Intel Xeon).", "r²SCAN relaxation of the stack in our DFT code, 10 runs (244 atoms): 278 to 617 s each on 16 vCPUs (AMD EPYC, Intel Xeon)."]}